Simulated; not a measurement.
{"formula": "SbOBr", "space_group": "C2/m", "property": "orbital make-up of the electronic states", "method": {"name": "r²SCAN+rVV10, with Löwdin's projections of the states", "program": "our DFT code", "known_error": "In our tests on 61 crystals, our DFT code and VASP agreed within 0.05 eV on a centre and 1 point on a share nine times in ten, but another choice of orbitals often changes a share by 10 to 60% of itself, and typically moves a centre by 0.1 eV, or by 0.3 for an early metal's d and 0.7 for a metal's p."}, "notes": ["Our DFT code projects the states on free atoms' orbitals, made orthogonal by Löwdin's method, and our own script averages over energy, so counts and shares are approximate.", "A shell's centre is the mean energy of the middle 80% of its filled states, over all its element's atoms, and its marks are the means around their 10% and 90% points. Its count includes its share of the bonds, so a formally empty shell has one too.", "What a shell has below the lowest energy that is counted, as in the 2s bands of N, O and F, is left out, so its count can be short.", "Energies are from the valence-band top, and states are counted down to −12 eV, or −17 for Sb 5s. A shell may have gaps between its marks, so its centre is a mean and needn't be a level. Weight in a distant band can pull a mark far out, and the centre too.", "The shares of the highest filled and the lowest empty state are means over any states that are degenerate with them. Those within 0.3 eV can differ, since a flatter band nearby can outweigh that state.", "The rest of the states lies in shells that aren't named, such as most elements' outer s, or in no orbital, as between the atoms.", "These states are calculated without spin–orbit coupling, which would split Br 4p and Sb 5p.", "The remaining notes are on the crystal's structure and ground state.", "The gap in r²SCAN+rVV10 is typically 20 to 30% too narrow, by our tests."], "values": {"filled_shells": {"Sb 5s": {"electrons_per_atom": 1.7, "centre_eV": -6.68, "lower_mark_eV": -9.6, "upper_mark_eV": -0.8}, "Sb 5p": {"electrons_per_atom": 1.6, "centre_eV": -3.46, "lower_mark_eV": -5.6, "upper_mark_eV": -0.9}, "O 2p": {"electrons_per_atom": 5.0, "centre_eV": -3.45, "lower_mark_eV": -7.6, "upper_mark_eV": -1.1}, "Br 4p": {"electrons_per_atom": 5.4, "centre_eV": -1.94, "lower_mark_eV": -4.2, "upper_mark_eV": -0.9}}, "shares_within_0.3_eV_of_the_valence_band_top_percent": {"Br 4p": 32, "O 2p": 28, "Sb 5s": 20, "Sb 5p": 19, "the rest": 2}, "shares_within_0.3_eV_of_the_conduction_band_bottom_percent": {"Sb 5p": 68, "Br 4p": 16, "Sb 5s": 4, "O 2p": 2, "the rest": 9}, "shares_of_the_highest_filled_state_percent": {"O 2p": 29, "Br 4p": 27, "Sb 5s": 24, "Sb 5p": 18, "the rest": 2}, "shares_of_the_lowest_empty_state_percent": {"Sb 5p": 71, "Br 4p": 14, "Sb 5s": 4, "O 2p": 1, "the rest": 10}}, "structure": {"cell": {"a": 11.114, "b": 4.126, "c": 6.519, "beta": 108.6}, "sites": [["Sb", "4i", 0.1892, 0, 0.288], ["O", "4i", 0.2661, 0, 0.6112], ["Br", "4i", 0.3991, 0, 0.1905]], "relaxed_in": "r²SCAN+rVV10", "starting_structure": "a calculated one from the Alexandria database"}, "ground_state": {"method": "r²SCAN+rVV10", "program": "our DFT code", "energy_above_hull_meV_per_atom": 7, "magnetic_order": "none"}, "notes_on_the_results": {"notes": ["The remaining notes are on the crystal's structure and ground state.", "The crystal's relaxation began in space group P-1 with 6 atoms in the primitive cell, and ended within 0.03 Å of the higher symmetry of space group C2/m.", "The crystal lies 7 meV per atom above another structure of this formula, one from the Materials Project in space group P2_1/c, whose strongest bonds, judged by their lengths, form a three-dimensional network."]}, "run_times": {"this_property": ["Our DFT code, r²SCAN+rVV10 single point with density of states (6 atoms, 196 k-points, 2,025-point k-mesh for the density of states): 21 s on 16 vCPUs (Intel Xeon)."]}}